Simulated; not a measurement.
{"formula": "Eu4Os6O19", "space_group": "I23", "property": "Mössbauer parameters", "of": {"nucleus": "189Os"}, "method": {"name": "r²SCAN", "program": "dft", "known_error": "These runs use the DFT code's usual PAW data, as the ground state did."}, "notes": ["The parameters are for atoms at rest. Velocities are for the γ ray of 36.2 keV. The coupling is eQVzz, for the ground level's tabulated quadrupole moment Q of +860 mb (Stone, IAEA, INDC(NDS)-0833, 2021).", "The hyperfine field rests on the calculated magnetic order, leaves out its orbital and dipolar parts, which can be as large, and isn't given as a value. It has hardly been tested at this nucleus, and may be several times off.", "The isomer shift is against a source of ¹⁸⁹Ir, from the density at the nucleus by a straight line that is fitted to the measured shifts of 5 sites. So few sites, none of them in an alloy, make the known error itself unsure, and three of them are complex ions, which we calculated in salts of our own choice. We haven't compared this nucleus's calculated couplings with measured ones.", "Spin–orbit coupling is left out, which can move the gradients at and beside Eu and Os. In our tests it moved some heavy elements' by next to nothing, and Bi's in Bi₂Se₃ by over half.", "The gradients are those of the magnetic state, whose order, uneven filling of the orbitals or slight distortion can give a site a gradient or an asymmetry that the structure's symmetry forbids.", "The gradient at Os depends on how its open d shell is filled, which spin–orbit coupling, left out here, can change. In our tests on four salts of Fe with nearly degenerate d orbitals, the splittings were mostly 1.6 to 3 times too large.", "The remaining notes are on the crystal's structure and ground state.", "r²SCAN can make the volume of a compound of divalent Eu 5% too small. It also binds trivalent Eu too weakly, by about 0.6 eV for each Eu atom beyond its usual error, in our test against measurement.", "The magnetic orders were compared without spin–orbit coupling, which is strong on Os, and can change which is lowest.", "r²SCAN can give a metal moments that are too large, or that the real one lacks, and can choose the wrong order."], "caution": "The crystal's structure or ground state is in some doubt; see the notes after the results.", "structure": {"cell": {"a": 9.049}, "sites": [["Eu", "8c", 0.1516, 0.1516, 0.1516], ["Os", "12e", 0.3635, 0.5, 0], ["O", "2a", 0, 0, 0], ["O", "12d", 0.3256, 0, 0], ["O", "24f", -0.0044, 0.3465, 0.2848]], "relaxed_in": "r²SCAN", "starting_structure": "a guess, made by putting other elements into another crystal's structure, and relaxing or resizing it with learned potentials"}, "values": {"sites": {"Os": {"isomer_shift_mm_per_s": -0.03, "quadrupole_coupling_mm_per_s": 13.98, "Vzz_1e21_V_per_m2": 19.6, "asymmetry": 0.46, "Vzz_axis": "along ⟨100⟩", "contact_hyperfine_field_T": null}}}, "ground_state": {"method": "r²SCAN", "program": "dft", "energy_above_hull_meV_per_atom": 0, "magnetic_order": "antiferromagnetic", "kind_of_order_is_decided_in_this_method": false}, "notes_on_the_results": {"notes": ["At Os the calculation gives a contact hyperfine field of size 41.7 T.", "By Löwdin's projections in the DFT code, Os's d orbitals hold 5.89 electrons, and dxy + dx²−y² − (dxz + dyz)/2 − dz² is +0.30, with z along the axis of Vzz. These counts move charge from anions to cations, so they compare only between sites with like neighbours, and to about 0.03 electron. A positive imbalance makes Vzz more positive, but uneven p orbitals, which aren't counted, often outweigh it.", "The remaining notes are on the crystal's structure and ground state.", "Its Eu has a moment of about 6 μB, which marks it as trivalent, or nearly so. The real trivalent ion has no moment in its ground state, since its orbital moment, which is left out here, cancels its spin. r²SCAN also puts its one empty majority-spin 4f level at or just above the Fermi level, which closes any real gap or makes it far too narrow.", "r²SCAN puts europium's filled 4f states too high, which often closes a gap. In that functional the crystal's electrons nearly fill whole bands, so the real one may well be a semiconductor."]}, "run_times": {"this_property": ["r²SCAN single point with electric field gradients (58 atoms, 128 k-points, spin-polarised): 3.0 min on 16 vCPUs (Intel Xeon).", "r²SCAN single point with electric field gradients on a coarser k-mesh as a check (58 atoms, 5×5×5 k-mesh, spin-polarised): 3.2 min on 16 vCPUs (Intel Xeon).", "r²SCAN single point (58 atoms, 128 k-points, spin-polarised): 3.6 min on 16 vCPUs (Intel Xeon).", "Together these used 2.6 vCPU-hours."]}}